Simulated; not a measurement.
{"formula": "Sr3Pa2PuAs6", "space_group": "C2/m", "property": "relaxed structure and formation energy", "method": {"name": "r²SCAN+rVV10", "program": "dft", "known_error": "On compounds of Pa to Cm in our tests, with or without rVV10, it missed over 50 measured formation enthalpies by 0.07 to 0.08 eV per atom and 147 volumes by 2.2% on average."}, "notes": ["A learned potential took the relaxation's first steps, and DFT finished it. No distortion of lower symmetry was looked for, except any that an order of spins or orbitals brings, so the crystal may be unstable against one.", "The values with spin–orbit coupling rest on a further run, with no atom moved and the spins started along c. All the others leave it out. With Pa to Cm we haven't tested the coupling's effect on the formation energy against measurement, and it can differ much between functionals and between programs.", "The hull is built from a list of measured and predicted phases of these elements, in the same method. Most of those were relaxed by a learned potential and then loosely by DFT, which in a few left the potential's cell as it was.", "In our tests the cohesive energies of Th to Cm missed by up to 1 eV per atom.", "The density takes Pu's mass number as 244.", "The states at the Fermi level are averaged over about 0.1 eV.", "A label such as Sr1 counts that element's sites, in the structure's order.", "Our list of phases has no other structure of this formula, so none was compared.", "Few compounds of Pa have been made, so a missing competing phase is likelier than usual.", "A partly filled 5f shell has several states in r²SCAN, and a calculation can end in one that is up to 0.1 eV per atom above the lowest, with another gap and another ranking of the magnetic orders. In our tests, r²SCAN's volumes for metals with moments on uranium, plutonium or americium ran from 6% too small to 15% too large.", "The moments on protactinium and plutonium are the spins alone, without the orbital moment, which opposes the spin and is usually as large or larger. The real moments on protactinium and plutonium, and their order, may be quite different, and in many such metals they vanish. With five 5f electrons plutonium's real moment is about 1 μB at most, and with six it is zero, so a larger spin here doesn't mean a larger real moment.", "Protactinium and plutonium have no stable isotopes, so this crystal is radioactive.", "r²SCAN+rVV10 can give a metal moments that are too large, or that the real one lacks, and can choose the wrong order."], "structure": {"cell": {"a": 7.372, "b": 12.774, "c": 7.499, "beta": 109.15}, "sites": [["Sr", "2a", 0, 0, 0], ["Sr", "4g", 0, 0.3355, 0], ["Pa", "4h", 0, 0.167, 0.5], ["Pu", "2d", 0, 0.5, 0.5], ["As", "4i", 0.2301, 0, 0.7205], ["As", "8j", 0.2449, 0.3285, 0.7204]], "relaxed_in": "r²SCAN+rVV10", "before_relaxation": {"source": "a calculated one from the Alexandria database", "space_group": "C2/m", "cell": {"a": 7.405, "b": 12.823, "c": 7.529, "beta": 109.15}, "sites": [["Sr", "2a", 0, 0, 0], ["Sr", "4g", 0, 0.3354, 0], ["Pa", "4h", 0, 0.167, 0.5], ["Pu", "2d", 0, 0.5, 0.5], ["As", "4i", 0.2301, 0, 0.7177], ["As", "8j", 0.2439, 0.3288, 0.7178]]}}, "values": {"formation_energy_eV_per_atom": -1.4, "energy_above_hull_meV_per_atom": 11, "cohesive_energy_eV_per_atom": 4.87, "band_gap_eV": 0.0, "states_at_fermi_level_per_eV_per_atom": 0.59, "unenhanced_sommerfeld_coefficient_mJ_per_K2_per_mol_of_atoms": 1.39, "density_g_per_cm3": 7.06, "volume_Å3_per_atom": 27.8, "magnetic_order": "ferromagnetic", "kind_of_order_is_decided_in_this_method": true, "net_moment_μB_per_formula_unit": 5.95, "formation_energy_with_spin_orbit_eV_per_atom": -1.412, "band_gap_with_spin_orbit_eV": 0.0, "states_at_fermi_level_with_spin_orbit_per_eV_per_atom": 0.74, "dimensions_of_bonding": 3, "is_polar": false, "nearest_neighbours_Å": {"Pa–As": 2.88, "Pu–As": 2.97, "Sr–As": 3.1}, "neighbours": {"Sr1": "6 As (2 at 3.10 and 4 at 3.18 Å) [SrAs₆ octahedron, angles 84 to 96°]", "Sr2": "6 As (2 at 3.12, 2 at 3.17 and 2 at 3.19 Å) [SrAs₆ octahedron, angles 83 to 97°]", "Pa": "6 As (4 at 2.88 and 2 at 2.89 Å) [PaAs₆ octahedron, angles 85 to 94°]", "Pu": "6 As (4 at 2.97 and 2 at 2.98 Å) [PuAs₆ octahedron, angles 85 to 95°]", "As1": "2 Pa at 2.89 Å, 1 Pu at 2.98 Å and 3 Sr (1 at 3.10 and 2 at 3.17 Å)", "As2": "2 Pa at 2.88 Å, 1 Pu at 2.97 Å and 3 Sr (1 at 3.12, 1 at 3.18 and 1 at 3.19 Å)"}, "lowest_mixture_of_other_formulas": [{"formula": "Sr2PaAs3", "space_group": "Fddd", "share_of_atoms": 0.75, "formation_energy_eV_per_atom": -1.427, "structure_is_from": "Alexandria"}, {"formula": "PaPu2As3", "space_group": "Immm", "share_of_atoms": 0.25, "formation_energy_eV_per_atom": -1.362, "structure_is_from": "Alexandria"}], "energy_above_that_mixture_meV_per_atom": 11}, "notes_on_the_results": {"notes": ["Through its 6 As, each Sr shares edges with 6 Sr, 4 Pa and 2 Pu, and corners with 4 Pa and 2 Pu. Through its 6 As, Pa shares edges with 6 Sr, 3 Pa and 3 Pu, and corners with 6 Sr. Through its 6 As, Pu shares edges with 6 Sr and 6 Pa, and corners with 6 Sr.", "The formation energy is relative to fcc Sr (ferromagnetic in r²SCAN+rVV10, unlike the real metal; the moments lower that metal by about 8 meV per Sr atom), tetragonal Pa, distorted δ-Pu (not its usual form, antiferromagnetic in r²SCAN+rVV10, unlike the real metal) and grey As.", "Its Fermi level lies about 0.3 eV above a gap of about 0.3 eV, with 1 electron between them for every 12 atoms. DFT can miss strong correlation in the 5f bands of protactinium and plutonium, so the real states at the Fermi level may be quite different."]}, "run_times": {"relaxation_and_ground_state": ["The learned potential PET-OMat, first guess at the structure, which DFT may not use (12 atoms): 7 s on 4 vCPUs (Intel Xeon).", "r²SCAN+rVV10 single point (12 atoms, 3×3×3 k-mesh, spin-polarised): 4.5 min on 4 vCPUs (Intel Xeon).", "r²SCAN+rVV10 single point, 12 runs (spin-polarised): from 44 s (12 atoms, 135 k-points, light settings) to 9.2 min (24 atoms, 144 k-points) on 16 vCPUs, summing to 45 min.", "r²SCAN+rVV10 single point (48 atoms, 72 k-points, spin-polarised): 63 min on 32 vCPUs (Intel Xeon).", "r²SCAN+rVV10 relaxation, 2 runs (spin-polarised): 6.6 min (12 atoms, 5×5×5 k-mesh, 6 steps) and 82 min (48 atoms, 30 k-points, 7 steps) on 16 vCPUs (Intel Xeon).", "r²SCAN+rVV10 single point, with its SCF unconverged (48 atoms, 72 k-points, spin-polarised): 40 min on 32 vCPUs (Intel Xeon).", "r²SCAN+rVV10 single point, out of memory (48 atoms, 72 k-points, spin-polarised): 2 s on 32 vCPUs (Intel Xeon).", "r²SCAN+rVV10 single point with band energies, 3 runs (12 atoms, 288 k-points, spin-polarised): from 2.5 min (bands at 209 k-points) to 5.1 min (bands at 15 k-points) on 16 vCPUs, summing to 13 min.", "r²SCAN+rVV10 single point with density of states (12 atoms, 4×4×4 k-mesh, 8×8×8 k-mesh for the density of states, spin-polarised): 2.9 min on 16 vCPUs (Intel Xeon).", "r²SCAN+rVV10+SOC single point with density of states (12 atoms, 4×4×4 k-mesh, 8×8×8 k-mesh for the density of states): 12 min on 16 vCPUs (AMD EPYC).", "Together these used 98 vCPU-hours."]}}